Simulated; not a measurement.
{"formula": "MnCr2Se4", "space_group": "C2/m", "property": "band gap", "method": {"name": "HSE06, without phonons or spin–orbit coupling", "program": "dft", "known_error": "In our tests on 44 magnetic insulators of 3d metals, HSE06 missed the measured gap, mostly an edge of absorption, by 0.7 eV on average, and was usually too wide."}, "notes": ["Whether the gap is direct is judged in the zone of the magnetic cell, which is twice as large as the crystal's primitive cell and folds its bands.", "HSE06 can open a false gap in a magnetic chalcogenide, pnictide or intermetallic compound of V, Cr, Fe, Co or Ni that is really a metal, or make a real gap far too wide: in one of our tests three times the measured one.", "The remaining notes are on the crystal's structure and ground state.", "A real form can lie above another if it is made at high pressure or temperature. DFT can also misrank two forms, as r²SCAN puts rutile above anatase, and hcp Co above bcc.", "r²SCAN can choose the wrong magnetic order, or give one to a crystal that really has none."], "caution": "The crystal's structure or ground state is in some doubt; see the notes after the results.", "structure": {"cell": {"a": 13.662, "b": 3.695, "c": 6.318, "beta": 117.29}, "sites": [["Mn", "2a", 0, 0, 0], ["Cr", "4i", 0.2552, 0, 0.271], ["Se", "4i", 0.1285, 0, 0.462], ["Se", "4i", 0.3618, 0, 0.0253]], "relaxed_in": "r²SCAN", "starting_structure": "a calculated one from the Materials Project"}, "values": {"band_gap_eV": 1.3, "gap_type": "direct", "least_direct_gap_eV": 1.3}, "ground_state": {"method": "r²SCAN", "program": "dft", "energy_above_hull_meV_per_atom": 27, "band_gap_eV": 0.67, "magnetic_order": "antiferromagnetic"}, "notes_on_the_results": {"notes": ["The remaining notes are on the crystal's structure and ground state.", "The crystal lies 27 meV per atom above another structure of this formula, one built by analogy with a form of MnCr₂S₄, in space group Fd-3m.", "A non-collinear magnetic order, of which none was calculated, is likely to be lower.", "Against the structure on which the magnetic orders were first compared, the lowest one's relaxation strains the crystal by up to 1.5% and shifts atoms by up to 0.05 Å."]}, "run_times": {"this_property": ["HSE06 single point with band energies (14 atoms, 36 k-points, bands at 4 k-points, spin-polarised): 4.1 min on 16 vCPUs (AMD EPYC)."]}}